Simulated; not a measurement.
{"formula": "La2WO6", "space_group": "Pmn2_1", "property": "surface energy and band edges", "of": {"face": "(0 1 0)", "termination": "O, with 2 O at 0.18 Å beneath it as cut"}, "method": {"name": "r²SCAN on a slab, with HSE06 for the band edges that are marked so", "program": "dft", "known_error": "In our tests on ten faces, ionisation energies were on average 0.4 eV off in HSE06 and 0.8 in r²SCAN, and up to 1.1 and 1.7 too low (MgO), and seven faces' affinities 0.3 and 0.4 eV off on average, and up to 0.9 and 1.2; the surface energy is untested."}, "notes": ["The cut breaks 10.9 La–O (2.41 to 2.52 Å) bonds per nm², for the two new faces together.", "The slab is bare and stoichiometric. A learned potential (PET-OMat) chose its cut and starting positions, from which r²SCAN relaxed it, with its middle held. A reconstruction may have been missed.", "The values leave out spin–orbit coupling.", "The remaining notes are on the crystal's structure and ground state.", "A real form can lie above another if it is made at high pressure or temperature. DFT can also misrank two forms, as r²SCAN puts rutile above anatase, and hcp Co above bcc.", "In a wide-gap oxide of Ti, V, Nb, Ta, Mo or W, the gap in r²SCAN is typically 0 to 15% below the measured edge of absorption, by our tests."], "structure": {"cell": {"a": 16.578, "b": 8.89, "c": 5.529}, "sites": [["La", "2a", 0, 0.0371, 0], ["La", "2a", 0, 0.7106, 0.4158], ["La", "4b", 0.1598, 0.0059, 0.5065], ["La", "4b", 0.1811, 0.3411, 0.0371], ["W", "2a", 0, 0.2492, 0.5205], ["W", "4b", 0.1682, 0.7299, 0.989], ["O", "2a", 0, 0.0077, 0.5414], ["O", "2a", 0, 0.4482, 0.5373], ["O", "4b", 0.0794, 0.2117, 0.2743], ["O", "4b", 0.0837, 0.2139, 0.7565], ["O", "4b", 0.0957, 0.874, 0.17], ["O", "4b", 0.0996, 0.7709, 0.7283], ["O", "4b", 0.1108, 0.5828, 0.1494], ["O", "4b", 0.2296, 0.572, 0.8593], ["O", "4b", 0.2416, 0.798, 0.231], ["O", "4b", 0.2449, 0.8608, 0.7701]], "relaxed_in": "r²SCAN", "starting_structure": "a measured one from the Crystallography Open Database", "slab": {"atoms": 162, "thickness_A": 26.7, "surface_cell": {"a": 5.53, "b": 16.58, "gamma": 90.0}}}, "values": {"surface_energy_J_per_m2": 0.66, "ionisation_energy_eV": 6.53, "electron_affinity_eV": 3.23, "ionisation_energy_hse06_eV": 7.26, "electron_affinity_hse06_eV": 2.9, "gap_at_face_eV": 3.31, "tensile_surface_stress_averaged_over_directions_N_per_m": 0.9, "outer_atoms_move_out_from_slab_middle_A": {"O": 0.04}}, "ground_state": {"method": "r²SCAN", "program": "dft", "energy_above_hull_meV_per_atom": 7, "magnetic_order": "none"}, "notes_on_the_results": {"notes": ["The remaining notes are on the crystal's structure and ground state.", "The crystal lies 7 meV per atom above another structure of this formula, one from the Materials Project in space group P2_12_12_1."]}, "run_times": {"this_property": ["The learned potential PET-OMat, first guess at the structure, which DFT may not use (54 atoms): 29 s on 4 vCPUs (Intel Xeon).", "The learned potential PET-OMat, screening and relaxations of candidate slabs, 4 runs: from 3.8 min (at most 128 atoms, 1 face) to 21 min (at most 200 atoms, 7 faces) on 16 vCPUs (AMD EPYC), summing to 38 min.", "r²SCAN relaxation in a fixed cell, 7 runs (cell with vacuum): from 43 s (54 atoms, 6 k-points, 8 steps) to 2.8 min (162 atoms, 3 k-points, 8 steps) on 16 vCPUs (AMD EPYC), summing to 11 min.", "r²SCAN single point, 14 runs: from 21 s (54 atoms, 6 k-points, cell with vacuum) to 4.2 min (162 atoms, 8 k-points, cell with vacuum) on 16 vCPUs, summing to 19 min.", "r²SCAN single point with band energies, 4 runs: from 19 s (54 atoms, 18 k-points, bands at 1 k-point) to 6.8 min (162 atoms, 8 k-points, bands at 18 k-points, cell with vacuum) on 16 vCPUs (AMD EPYC), summing to 18 min.", "r²SCAN single point with band energies (54 atoms, 8 k-points, bands at 1 k-point): 23 s on 4 vCPUs (AMD EPYC).", "HSE06 single point with band energies (54 atoms, 8 k-points, bands at 2 k-points): 55 s on 32 vCPUs (AMD EPYC).", "HSE06 single point, 2 runs (108 atoms, 3 k-points, cell with vacuum): 51 min to 2.8 h each on 32 vCPUs.", "HSE06 single point (54 atoms, 6 k-points, cell with vacuum): 23 min on 16 vCPUs (AMD EPYC).", "Together these used 147 vCPU-hours.", "These runs were for 4 cuts of its faces together."]}}